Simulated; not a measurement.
{"formula": "GaHfMoO6", "space_group": "P4_2nm", "property": "band gap", "method": {"name": "HSE06, without phonons or spin–orbit coupling", "program": "dft", "known_error": "In our one test on a magnet of a 4d or 5d metal HSE06's gap was about 2 eV wider than the measured one, and in 44 magnetic insulators of 3d metals it missed by 0.7 eV on average."}, "notes": ["Those differ slightly, which adds to the error of any difference between the runs, and can by itself fail a check.", "An atomic sphere holds only a third to three quarters of a 4d or 5d ion's spin.", "The remaining notes are on the crystal's structure and ground state.", "The gap in r²SCAN+U may be too narrow, but a U on Mo or W can also open a gap in a crystal that is really a metal.", "r²SCAN+U can choose the wrong magnetic order, or give one to a crystal that really has none.", "A U can give moments to a compound with one d electron that really has none, as it does the metal SrVO₃, and VO₂, whose ions really pair."], "caution": "Some of these results are doubtful; see the notes after them.", "structure": {"cell": {"a": 4.652, "c": 9.336}, "sites": [["Ga", "2a", 0, 0, 0], ["Hf", "2a", 0, 0, 0.3377], ["Mo", "2a", 0, 0, 0.6685], ["O", "4c", 0.188, 0.188, 0.8335], ["O", "4c", 0.2017, 0.2017, 0.5045], ["O", "4c", 0.2075, 0.2075, 0.1618]], "relaxed_in": "r²SCAN+U (U = 2.7 eV on Mo)", "starting_structure": "a calculated one from the Alexandria database"}, "values": {"band_gap_eV": 2.31, "gap_type": "direct", "valence_top_at": "R", "conduction_bottom_at": "R", "least_direct_gap_eV": 2.31, "band_gap_with_spin_orbit_eV": null, "sizes_of_the_largest_moments_within_atomic_spheres_μB": {"Mo": 0.53}}, "ground_state": {"method": "r²SCAN+U", "program": "dft", "energy_above_hull_meV_per_atom": 49, "band_gap_eV": 2.0, "band_gap_with_spin_orbit_eV": 1.96, "magnetic_order": "antiferromagnetic"}, "notes_on_the_results": {"notes": ["HSE06 can hold up moments and open a false gap in a compound of a 4d or 5d metal that is really a metal, as many ruthenates and molybdates are.", "HSE06 with spin–orbit coupling isn't set up here for magnets. The change that the coupling makes in r²SCAN+U would leave a gap of 2.27 eV, but what it does to this partly filled shell there needn't hold in HSE06."]}, "run_times": {"this_property": ["HSE06 single point with band energies (18 atoms, 75 k-points, bands at 6 k-points, spin-polarised): 79 s on 16 vCPUs (AMD EPYC).", "PBEsol+U single point, 2 runs (18 atoms, 16 k-points, spin-polarised): 11 to 12 s each on 4 vCPUs (AMD EPYC).", "PBEsol+U search for the lowest filling of the orbitals (18 atoms, 16 k-points, spin-polarised, light settings): 69 s on 4 vCPUs (AMD EPYC).", "HSE06 single point with band energies (18 atoms, 75 k-points, bands at 6 k-points, spin-polarised): 5.7 min on 16 vCPUs (AMD EPYC).", "Together these used 2.0 vCPU-hours."]}}